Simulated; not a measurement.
{"step": "TiI4* + Si* → TiI3* + SiI*", "face": "TiSi(210)", "about": "Part of a network of reactions for the thermal atomic layer deposition of TiSi on itself. The slab was cut from the crystal at rev-vdW-DF2's lattice (a = 6.520, b = 3.632, c = 4.994 Å), and is 8.2 Å thick, with its lowest 56% of atoms held and Si outermost. In rev-vdW-DF2 it had the lowest surface energy of 38 endings of 9 low-index faces that aren't polar, each in its smallest cell, at chemical potentials midway between those of the film's equilibria with its two neighbouring solids. In rev-vdW-DF2's tests of this slab with Cl, CO and an adatom, a finer k-mesh than the energies' moved an energy of adsorption by up to 0.005 eV (0.3%), a wider cell (where the site was the same) by 0.006 eV (0.4%), and more held layers by 0.03 eV (1.6%), where the percentages are of those energies' mean size.", "method": "Plane-wave PAW DFT in our DFT code. rev-vdW-DF2 made the structures and vibrations, from starts that learned potentials proposed, and r²SCAN+rVV10, optB88-vdW and RPBE are single points on those structures. optB88-vdW is close kin to rev-vdW-DF2, so their agreement shows little, and RPBE has no dispersion, so it binds large fragments too weakly. A star marks what is adsorbed. Each fragment is alone in its cell on a clean face, where a film that grows is crowded and rough. Energies are electronic, with no zero-point energy unless they say so. The slab is Ti32Si32, with its lowest 36 atoms held, in a cell of 0.97 nm² by 25 Å, with a dipole correction. Its k-mesh is 2×2 shifted for structures and 3×3 shifted for energies, which are extrapolated from a Gaussian smearing of 0.2 eV. Each energy had a search for lower electronic states. rev-vdW-DF2's also tested for a magnet, and the other methods have spin only where it found one. Wavenumbers are with the slab held still, so by the reduced mass the stretch of a bond to one of its atoms is too low, by up to about half where that atom is much the lighter. Reactants and products are each at their lowest found, and apart, from runs that aren't among those timed here. For a metal complex that any cycle doses, a whole silane, H2, O2, O3 and N2O, that is only among the forms in which it lands from the gas. Atoms count as bonded within 1.22 times the sum of their covalent radii plus 0.1 Å, and hollows of different stacking aren't told apart.", "search": "The learned potential PET-MAD began 18 scans and 40 guesses with the bonds half made, and refined the lowest, which it also tried at 24 other places. Another learned potential climbed from 32 copies of the lowest tops. DFT tried 3 of the lowest paths, and a lower one may exist. Moves between sites and conformers are taken to be faster than the step. One calculator jumped between all these structures, which is the likely cause of any warning on its trajectory's energy.", "known_errors": ["Against 15 barriers of small molecules on Ru, Rh, Ir and NiAl, derived from measurements (three are those of functionals that match molecular beams, one of them RPBE), the mean absolute error was 0.41 eV (46% of the mean size) in rev-vdW-DF2, 0.50 (55%) in r²SCAN+rVV10, 0.35 (39%) in optB88-vdW and 0.16 (18%) in RPBE. On average rev-vdW-DF2 put the 7 from the gas 0.56 eV (77%) too low, the 5 splittings on the surface 0.29 eV (31%) too low and the 3 recombinations 0.28 eV (22%) too high. In rev-vdW-DF2, 29 differences between them of over 0.2 eV (0.87 on average) were 58% off, and 86% had the right sign. So rev-vdW-DF2 missed our pass mark (0.2 eV and 25%, with differences under 50% off and 85% right in sign). RPBE met it. Trends between faces are barely tested. No measured case had a halogen, a precursor or a large ligand, or was on Mo or a silicide.", "In all 26 whole reactions that were checked against tabulated enthalpies (of metal halides, carbonyls and RuO₄), all four methods put the way from the gaseous precursor to the film too far uphill, by a mean 1.6 to 1.9 eV a molecule (47% to 57% of the mean size). Their spread doesn't show this error, and how it's shared among the steps is unknown.", "A random 162 steps were searched again on PET-MAD alone, about three times as hard and from another seed. In rev-vdW-DF2 its top was over 0.1 eV lower (about 14% of a typical barrier) in 24, and that much higher in 11. Only 10 of the lower ones were converged saddles that lead to the products, and those were at most 0.5 eV lower.", "As a test of the program alone, VASP made r²SCAN+rVV10 single points on the same structures for 1099 steps of smaller fragments without spin. Its barriers differed from our DFT code's by a mean 0.004 eV (0.6% of their mean size), and by at most 0.03."], "outcome": "The top is a saddle that was converged on DFT's forces, with a negative curvature along its mode. DFT relaxations from its two sides gave the structures before and after it. Those could stop at 0.05 eV/Å, so either may be a shelf and no true minimum.", "top_above_the_reactants_eV": {"rev-vdW-DF2": 0.21, "r²SCAN+rVV10": 0.29, "optB88-vdW": 0.22, "RPBE": 0.34, "range": "0.13 eV, 49% of their mean size (0.08 eV without RPBE)"}, "reaction_energy_eV": {"rev-vdW-DF2": 0.05, "r²SCAN+rVV10": 0.02, "optB88-vdW": 0.01, "RPBE": -0.16, "range": "0.21 eV, of values near zero (0.04 eV without RPBE)", "signs": "differ, but only by RPBE's"}, "rates": {"about": "By transition-state theory, at kT/h over the highest in free energy of the top and the two sides, with no tunnelling, diffusion or count of equivalent paths. Where two fragments meet, a constant is per site, and is to be multiplied by both coverages. The adsorbate's atoms vibrate harmonically on a rigid slab, with imaginary modes and those under 50 cm⁻¹ raised to that, which understates the entropy of what is loosely bound.", "°C": [200, 300, 400], "forward": {"rev-vdW-DF2_zero_point_change_to_the_top_eV": 0.0, "rev-vdW-DF2_prefactor_over_the_top_at_300_°C_per_s": "1.7e+12", "log10_rate_constant_per_s": {"rev-vdW-DF2": [10.0, 10.4, 10.7], "r²SCAN+rVV10": [9.2, 9.7, 10.1], "optB88-vdW": [9.9, 10.3, 10.6], "RPBE": [8.7, 9.3, 9.7], "range": [1.3, 1.1, 1.0], "range_without_RPBE": [0.8, 0.7, 0.6]}}, "backward": {"rev-vdW-DF2_zero_point_change_to_the_top_eV": -0.01, "rev-vdW-DF2_prefactor_over_the_top_at_300_°C_per_s": "1.1e+12", "log10_rate_constant_per_s": {"rev-vdW-DF2": [10.4, 10.7, 10.9], "r²SCAN+rVV10": [9.2, 9.7, 10.0], "optB88-vdW": [9.9, 10.2, 10.5], "RPBE": [6.7, 7.7, 8.3], "range": [3.7, 3.0, 2.6], "range_without_RPBE": [1.2, 1.0, 0.9]}}}, "in_rev-vdW-DF2": {"apart": {"TiI4*": "Ti to 2 Si and 3 Ti; I to 1 Ti (×3); I to 1 Si and 2 Ti", "Si*": "Si to 2 Si and 3 Ti", "TiI3*": "Ti to 2 Si and 3 Ti; I to 1 Ti (×2); I to 2 Ti", "SiI*": "Si to 1 Si and 2 Ti; I to 1 Ti"}, "along_the_path": {"before": {"eV_against_the_top_on_the_structures_mesh": -0.08, "parting_Ti1–I2_Å": 2.81, "forming_I2–Si6_Å": 3.42, "bonded": "Ti to 2 Si and 3 Ti; I to 1 Ti (×3); I to 1 Si and 2 Ti; Si to 2 Si and 3 Ti"}, "top": {"eV_against_the_top_on_the_structures_mesh": 0.0, "parting_Ti1–I2_Å": 3.24, "forming_I2–Si6_Å": 3.19, "bonded": "Ti to 2 Si and 3 Ti; I to 1 Ti (×3); I to 1 Si and 2 Ti; Si to 1 Si and 3 Ti"}, "after": {"eV_against_the_top_on_the_structures_mesh": -0.37, "parting_Ti1–I2_Å": 5.45, "forming_I2–Si6_Å": 2.67, "bonded": "Ti to 2 Si and 3 Ti; I to 1 Ti (×3); I to 2 Ti; Si to 1 Si and 3 Ti"}}, "at_the_top": {"bonds_to_the_slab_Å": {"Ti1–Si(s)": [2.48, 2.77], "Ti1–Ti(s)": [3.09, 3.22, 3.38], "I2–Ti(s)": [2.94], "I3–Ti(s)": [2.83], "I4–Ti(s)": [2.98, 3.24], "I4–Si(s)": [3.08], "I5–Ti(s)": [2.88], "Si6–Si(s)": [2.37], "Si6–Ti(s)": [2.6, 2.66, 3.07]}, "own_bonds_Å": {"Ti1–I2": 3.24, "Ti1–I3": 2.75, "Ti1–I4": 2.9, "Ti1–I5": 2.72}, "bader_charge_e": -0.96, "bader_charges_e": {"Ti1": 1.27, "I2": -0.46, "I3": -0.52, "I4": -0.47, "I5": -0.51, "Si6": -0.27}, "work_function_eV": {"clean": 4.59, "with_it": 4.63}, "d_band_centre_of_the_bonded_atoms_when_clean_eV": 1.04, "largest_move_of_a_slab_atom_Å": 0.38, "wavenumbers_cm-1": "49i 38 41 42 60 70 73 74 79 84 88 111 138 148 178 240 257 285", "structure_Å": "Ti1 0.00 0.00 1.58; I2 2.85 1.43 2.17; I3 -0.81 2.44 2.55; I4 -2.73 -0.84 2.09; I5 1.43 -2.11 2.54; Si6 4.26 4.10 1.15; Si(s) -0.10 0.17 -0.90; Ti(s) 2.18 1.25 -0.68; Ti(s) -0.68 2.55 -0.27; Ti(s) 1.59 -1.85 -0.32; Si(s) -0.94 -1.94 -0.15; Ti(s) -2.66 0.13 -0.72; Ti(s) 3.12 5.93 -0.30; Si(s) 3.65 3.33 -1.01; Ti(s) 5.99 4.51 -0.83; Ti(s) 5.27 1.56 -0.26"}}, "run_times": ["a search for a fragment's poses with the learned potential PET-MAD (69 atoms): 867 s on 16 vCPUs (Intel Xeon).", "a search for a step's saddles with the learned potential PET-MAD (70 atoms): 547 s on 16 vCPUs (AMD EPYC).", "rev-vdW-DF2 search for a saddle and its ends in our DFT code, with the learned potential PET-MAD choosing the steps, 2 runs (70 atoms): 456 to 753 s each on 16 vCPUs (AMD EPYC).", "rev-vdW-DF2 relaxation of a slab in our DFT code (64 atoms): 52 s on 16 vCPUs (Intel Xeon).", "rev-vdW-DF2 single point on a slab in our DFT code, with a search for lower electronic states, 3 runs (64 to 70 atoms): 60 to 227 s each on 16 vCPUs (AMD EPYC, Intel Xeon).", "r²SCAN+rVV10 single point on a slab in our DFT code, with a search for lower electronic states, 2 runs (64 to 70 atoms): 214 to 346 s each on 16 vCPUs (Intel Xeon).", "optB88-vdW single point on a slab in our DFT code, with a search for lower electronic states, 2 runs (64 to 70 atoms): 39 to 72 s each on 16 vCPUs (AMD EPYC, Intel Xeon).", "RPBE single point on a slab in our DFT code, with a search for lower electronic states, 2 runs (64 to 70 atoms): 30 to 32 s each on 16 vCPUs (AMD EPYC, Intel Xeon).", "searches for saddles and their ends with a learned potential, and not DFT (70 atoms): 23 s on one shared H100.", "rev-vdW-DF2 force constants of an adsorbate by finite differences in our DFT code (70 atoms): 241 s on 16 vCPUs (AMD EPYC)."]}